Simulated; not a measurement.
{"formula": "WS2", "space_group": "P6_3/mmc", "property": "point defect", "of": {"defect": "Tm on W's site"}, "method": {"name": "HSE06 supercell at one k-point, with the atoms held where r²SCAN+rVV10 left them after a search in PBEsol, and corrected for its size, with the 4f electrons of Tm held in the core, as many as Tm³⁺ has", "program": "VASP 6.6.1, with our DFT code for the band gap and the permittivities, and pydefect 0.10.1 for the correction", "known_error": "This sort of defect wasn't checked systematically, but donors' levels deeper than 0.1 eV were 0.3 eV from measured ones on average, and anion vacancies' 0.5 eV; any level at which the 4f shell of Tm gains or loses an electron is missing, and so is any charge that needs one."}, "notes": ["Charges from +1 to −1 were calculated, in a supercell of 54 atoms whose images lie 9.5 Å apart. There, at one mean-value k-point, away from Γ, VASP relaxed nine defect structures with PBEsol, and then, with r²SCAN+rVV10, the best at each charge that the defect held. A relaxation stops, often at its first step in the second functional, once it is predicted to gain under 4 meV more in the first or 8 meV in the second, and that gain is counted. One that runs out of steps may have up to 50 meV left. The size correction (after Kumagai and Oba) uses a static permittivity of 5.2 to 13.2 by axis.", "The 4f electrons of Tm are held in the core, so any band edge, level or trapping that they would bring is left out.", "No charge more negative than −1 was calculated, though it may reach one, so a level may be missing. This Tm has three valence electrons fewer than the W that it replaces, so the defect could take electrons as far as a charge of −3, and may well have further acceptor levels. Only the nearest neighbours are listed, so longer bonds may be left out.", "The remaining notes are on the crystal's structure and ground state.", "A crystal with this formula and space group has been made, but this one began from another, predicted structure, and needn't have the same arrangement of atoms.", "The gap in r²SCAN+rVV10 is typically 20 to 30% too narrow, by our tests."], "structure": {"cell": {"a": 3.173, "c": 12.623}, "sites": [["W", "2b", 0, 0, 0.25], ["S", "4f", "1/3", "2/3", 0.1263]], "relaxed_in": "r²SCAN+rVV10", "starting_structure": "a calculated one from the Open Quantum Materials Database"}, "values": {"host_band_gap_eV": 1.66, "stable_charges": [0, -1], "further_charges_may_be_stable": true, "transition_levels": [{"charges": "0/-1", "above_valence_band_eV": 0.21, "below_conduction_band_eV": 1.45}]}, "ground_state": {"method": "r²SCAN+rVV10", "program": "our DFT code", "energy_above_hull_meV_per_atom": 6, "magnetic_order": "none"}, "notes_on_the_results": {"notes": ["VASP then ran HSE06 on three of the defect's structures and on the perfect cell, with the atoms held. Those are the states that were stable in r²SCAN or might become so, and the hybrid hasn't tested any other charge. The valence-band top is the perfect cell's highest level, moved by r²SCAN's step from its k-point to the true top, and the gap of 1.7 eV is HSE06's by our DFT code. These values leave out spin–orbit coupling, which narrows the ground state's gap by 0.06 eV.", "As the Fermi level rises through the gap, the defect's charge goes from 0 to −1. (0/−1) lies 0.21 eV above the valence-band top and 1.45 eV below the conduction-band bottom. No positive state was found to be stable in the gap (though the crossing (+1/0) lies only 0.22 eV inside the valence band).", "Counting from the valence-band top, the study from r²SCAN+rVV10's energies, in the same gap, has (0/−1) at 0.22 eV.", "At a charge of −1, it has 6 S at 2.55 Å, where W had 6 S at 2.41 Å. At a charge of 0, with one unpaired electron and 79% of the atoms' spin on five W, it has 6 S at 2.54 to 2.56 Å, where W had 6 S at 2.41 Å.", "The remaining notes are on the crystal's structure and ground state.", "The crystal lies 6 meV per atom above another structure of this formula, a measured one (COD 9012191) in space group P6_3/mmc too but with its atoms arranged differently."]}, "run_times": {"this_property": ["Our DFT code, r²SCAN single point, 2 runs (6 atoms): 3 s (98 k-points) and 4 s (432 k-points) on 4 vCPUs (AMD EPYC).", "Our DFT code, r²SCAN single point with band energies, 4 runs (6 atoms): from 3 s (98 k-points, bands at 14 k-points) to 6 s (243 k-points, bands at 4 k-points) on 4 vCPUs (AMD EPYC), summing to 19 s.", "Our DFT code, HSE06 single point with band energies (6 atoms, 243 k-points, bands at 4 k-points): 52 s on 16 vCPUs (AMD EPYC).", "Our DFT code, r²SCAN DFPT Γ-point phonons, permittivity and Born charges with their ground state (6 atoms, 243 k-points, further k-points of its own for the field's response): 17 s on 16 vCPUs (AMD EPYC).", "pydefect, finite-size charge corrections, 11 runs: 2 to 3 s each on 4 vCPUs, summing to 28 s.", "Its runs, timed or not, include those on the perfect crystal, and the semilocal search for the defect's structures."]}}